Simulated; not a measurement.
{"formula": "Bi3AlO6", "space_group": "Cmc2_1", "property": "elastic stiffness", "method": {"name": "r²SCAN, from the stresses under small strains with the atoms relaxed, at 0 K", "program": "dft", "known_error": "In our tests of r²SCAN on semiconductors and insulators without moments, the bulk modulus was typically 6% from the measured one (167 crystals), and the shear modulus 4%, mostly too high (57)."}, "notes": ["The values leave out spin–orbit coupling.", "The remaining notes are on the crystal's structure and ground state.", "With spin–orbit coupling a gap in r²SCAN is usually too narrow, so it needn't be nearer the real one than the gap without."], "caution": "Some of these results are doubtful; see the notes after them.", "structure": {"cell": {"a": 9.379, "b": 11.699, "c": 5.453}, "sites": [["Bi", "4a", 0, 0.1037, 0], ["Bi", "8b", 0.1919, 0.3851, -0.0128], ["Al", "4a", 0, 0.3031, 0.5456], ["O", "4a", 0, 0.2757, 0.2301], ["O", "4a", 0, 0.4387, 0.6906], ["O", "8b", 0.1574, 0.246, 0.6874], ["O", "8b", 0.1538, 0.028, 0.2507]], "relaxed_in": "r²SCAN", "starting_structure": "a calculated one from the Alexandria database"}, "values": {"bulk_modulus_GPa": null, "shear_modulus_GPa": null, "young_modulus_GPa": null, "poisson_ratio": null, "elastically_stable": null, "elastic_constants_GPa": null, "density_g_per_cm3": 8.32}, "ground_state": {"method": "r²SCAN", "program": "dft", "energy_above_hull_meV_per_atom": 85, "magnetic_order": "none"}, "notes_on_the_results": {"notes": ["A strain of about 1% moves atoms by up to 0.64 Å, and that cell ends about 24 meV per atom below the relaxed crystal. So the crystal is unstable, or only a small barrier keeps it from a lower structure, and there are no reliable elastic constants. Atoms of the site O2, counting that element's sites in the structure's order, move furthest, one of them roughly along [101], under the strain ε₂ = +1%, ε₅ = −1.5% (x along a and y in the plane of a and b).", "A linear fit to the stresses all the same gives, in GPa, C₁₁ = 120, C₁₂ = 42.0, C₁₃ = 56.8, C₂₂ = 123, C₂₃ = 65.7, C₃₃ = 143, C₄₄ = −8.9, C₅₅ = −86.3, C₆₆ = −20.2 (atoms relaxed under strains of about 1%, x along a and y in the plane of a and b). By those the crystal would be mechanically unstable. These numbers may be far off, and don't count as results.", "That fit includes the lower structure's stress, so its numbers aren't this crystal's.", "The remaining notes are on the crystal's structure and ground state.", "Without spin–orbit coupling, a wide gap in r²SCAN of an oxide of Bi is typically within about 10% of the measured edge of absorption."]}, "run_times": {"this_property": ["r²SCAN relaxation in a fixed cell for the elastic constants, 6 runs (20 atoms, 72 k-points): from 42 s (10 steps) to 98 s (9 steps) on 16 vCPUs, summing to 5.9 min."]}}